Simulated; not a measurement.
{"formula": "LaNbO4", "space_group": "C2/c", "property": "elastic stiffness", "method": {"name": "r²SCAN, from the stresses under strains of about 1% with the atoms relaxed, at 0 K", "program": "dft", "known_error": "In our tests of r²SCAN on semiconductors and insulators without moments, the bulk modulus was typically 6% from the measured one (167 crystals), and the shear modulus 4%, mostly too high (57)."}, "notes": ["The constants are the independent ones, in Voigt's notation, with x along a and y in the plane of a and b.", "The first three moduli are a polycrystal's, as Hill's means of Reuss's and Voigt's bounds, and they give the sound speeds and the Debye temperature. The hydrostatic bulk modulus is a single crystal's, in the limit of zero pressure. The minimum conductivity is Cahill's estimate of what vibrations alone would carry in the same solid fully disordered, at high temperature, and isn't the crystal's.", "An elastically stable crystal can still have unstable vibrations.", "The remaining notes are on the crystal's structure and ground state.", "In a wide-gap oxide of Ti, V, Nb, Ta, Mo or W, the gap in r²SCAN is typically 0 to 15% below the measured edge of absorption, by our tests."], "caution": "Some of these results are doubtful; see the notes after them.", "structure": {"cell": {"a": 7.4, "b": 11.562, "c": 5.24, "beta": 131.51}, "sites": [["La", "4e", 0, 0.1287, 0.25], ["Nb", "4e", 0, 0.6069, 0.25], ["O", "8f", 0.1496, 0.2949, 0.6601], ["O", "8f", 0.2385, 0.4665, 0.1791]], "relaxed_in": "r²SCAN", "starting_structure": "a measured one from the Crystallography Open Database"}, "values": {"bulk_modulus_GPa": 103, "shear_modulus_GPa": 39.1, "young_modulus_GPa": 104, "poisson_ratio": 0.33, "elastically_stable": true, "elastic_constants_GPa": {"C11": 171, "C12": 49.1, "C13": 107, "C22": 169, "C23": 91.3, "C33": 239, "C44": 49.8, "C55": 46.6, "C66": 31.8, "C15": 45.5, "C25": 10.4, "C35": -16.8, "C46": 8.8}, "density_g_per_cm3": 5.85, "hydrostatic_bulk_modulus_GPa": 86.4, "bulk_modulus_bounds_GPa": [86.4, 119], "shear_modulus_bounds_GPa": [30.3, 47.8], "universal_anisotropy_index": 3.3, "bulk_over_shear_modulus": 2.63, "young_moduli_along_x_y_z_GPa": [60.2, 126, 91.6], "linear_compressibilities_along_x_y_z_per_TPa": [8.68, 5.39, -2.51], "longitudinal_sound_speed_km_per_s": 5.15, "transverse_sound_speed_km_per_s": 2.58, "mean_sound_speed_km_per_s": 2.9, "debye_temperature_K": 358, "minimum_lattice_thermal_conductivity_W_per_m_K": 0.99}, "measured": ["The measured bulk modulus is 111 GPa, by compression to 3.3 GPa (quoted by Garg et al., arXiv:1912.07268, 2019).", "Crystals usually soften as they warm, so a modulus that is measured at room temperature tends to lie below the true one at 0 K.", "Measured: bulk modulus 111 GPa (high-pressure study to 3.3 GPa).", "Measured: bulk modulus 111 GPa.", "Measured: density 5.906 g/cm³ (monoclinic, powder, X-ray density, XRD unit cell)."], "ground_state": {"method": "r²SCAN", "program": "dft", "energy_above_hull_meV_per_atom": 0, "magnetic_order": "none"}, "notes_on_the_results": {"notes": ["The crystal is so anisotropic that its polycrystal's moduli are only a rough guide."]}, "run_times": {"this_property": ["r²SCAN relaxation in a fixed cell for the elastic constants, 9 runs (12 atoms, 120 k-points): from 14 s (3 steps) to 58 s (7 steps) on 16 vCPUs, summing to 5.0 min."]}}